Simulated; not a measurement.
{"material": "amorphous Si₅₀La₃₁Zr₁₉ oxynitride with 39% N", "family": "silicate glasses and oxynitrides", "design": {"base": "Si", "second": "Zr", "second_percent": 19, "third": "La", "third_percent": 31, "fourth": null, "fourth_percent": 0, "nitrogen": 39}, "nominal_atomic_percent": {"La": 12.19, "N": 23.67, "O": 37.02, "Si": 19.65, "Zr": 7.47}, "method": "One cell of this glass, which learned potentials quenched from the melt and DFT then relaxed. One cell's values scatter about the glass's. Springs kept the hot anions from pairing. So fast a quench leaves more disorder than a real glass has, and the composition may really crystallise or unmix. VASP then calculated the cells in r²SCAN+rVV10 at one k-point, without spin. A learned potential proposes how the ions follow a strain or a field, and directions in which it slides are pinned. That can leave one cell's modulus a fifth too high. The moduli are Voigt's averages, an upper bound. Neighbours are counted within 1.32 times the cation's usual distance to its three nearest anions, and their means are over the cations. The mean bond length averages each kind of bond's median. The formation energy is from the elements' crystals and molecules, with no correction. The electrons' responses are plain r²SCAN's. The spectrum is of independent electrons on a finer mesh, with the empty bands raised by HSE06's shift. Tauc's line is fitted where α is 30,000 to 200,000 per cm, and no gap is given where it ends well below the cells' lowest transitions. The index is at 633 nm, from ε∞ in a finite field, with that spectrum's dispersion.", "check_against_measurements": {"summary": "Against measurements on dense films and bulk glasses of oxides and oxynitrides, this method's mean error, and its root-mean-square error in a change, were: density 1% low and 5% (45 cases); Young's modulus 18% low and 21% (29 cases); index 1% high and 3% (34 cases); dielectric constant κ 3% low and 37% (76 cases); Tauc gap 13% low and 23% (31 cases, and 1 with no value). Over amorphous materials of all sorts, they were 1% high and 2% for 50 bond lengths, and 1% high and 13% for 53 coordination numbers. No formation energy or thermal conductivity was compared.", "properties": {"density": {"bar": "met", "least_change_taken_as_resolved": "12%"}, "Young's modulus": {"bar": "missed, with an error in a change of 21% (23% among films), against a bar of 11% and 64% for predicting no change", "least_change_taken_as_resolved": "26%"}, "refractive index": {"bar": "missed, with an error in a change of 4.1% among films, against a bar of 3.5% and 19% for predicting no change", "least_change_taken_as_resolved": "7%"}, "dielectric constant κ": {"bar": "missed, with an error in a change of 37% (45% among films), against a bar of 15% and 90% for predicting no change", "least_change_taken_as_resolved": "57%"}, "Tauc gap": {"bar": "missed, with an error in a change of 23%, against a bar of 9% and 39% for predicting no change", "least_change_taken_as_resolved": "26%"}, "mean bond length": {"bar": "missed, with an error in a change of 2.7% among films, against a bar of 2% and 22% for predicting no change", "least_change_taken_as_resolved": "4%"}, "mean coordination number": {"bar": "missed, with an error in a change of 13% (15% among films), against a bar of 10% and 69% for predicting no change", "least_change_taken_as_resolved": "17%"}}}, "known_limit": "In the comparison with measurements, five of nine films with much La or Zr had a calculated κ of 1.6 to 1.8 times the measured one, though two of LaLuO₃ had a third too little. So a rise in κ that comes from adding either may not be real.", "atoms_in_the_cell": {"La": 12, "N": 24, "O": 36, "Si": 20, "Zr": 7}, "density_g_per_cm3": 4.546, "youngs_modulus_gpa": 103.456, "mean_coordination": 5.359, "mean_bond_length_angstrom": 2.141, "formation_energy_ev_per_atom": -2.533, "static_dielectric_constant": 15.449, "refractive_index": 2.044, "tauc_gap_ev": 3.792, "bulk_modulus_gpa": 73.633, "shear_modulus_gpa": 40.865, "electronic_dielectric_constant": 4.019, "hse06_gap_between_levels_at_gamma_ev": 3.591, "failures": [], "structure_from_the_learned_potential": {"cubic_cell_side_angstrom": 11.154, "positions_angstrom": {"La": [[8.867, 1.506, 9.868], [0.98, 4.134, 4.017], [0.38, 1.041, 1.552], [8.771, 4.06, 1.584], [3.609, 10.419, 3.88], [9.343, 10.711, 6.894], [3.379, 6.678, 5.246], [6.742, 7.891, 5.209], [0.805, 4.378, 10.728], [5.665, 1.352, 0.99], [10.437, 8.938, 10.923], [3.087, 7.671, 9.153]], "N": [[5.669, 5.742, 4.864], [1.238, 7.417, 6.863], [4.356, 3.243, 2.742], [8.426, 7.739, 1.003], [9.842, 6.715, 8.446], [7.294, 0.036, 2.85], [7.932, 4.365, 5.977], [9.827, 4.196, 4.18], [1.993, 0.731, 9.316], [4.357, 6.805, 2.569], [5.213, 4.623, 7.389], [6.19, 5.015, 0.778], [10.357, 7.195, 3.027], [10.392, 10.904, 9.064], [5.307, 3.063, 5.563], [8.383, 8.571, 3.637], [10.828, 4.924, 6.585], [1.778, 6.234, 2.856], [7.398, 6.109, 8.337], [5.038, 6.161, 9.707], [7.766, 8.419, 9.596], [4.296, 9.75, 9.703], [10.752, 9.212, 5.262], [9.475, 3.719, 8.697]], "O": [[10.02, 2.226, 6.424], [10.891, 4.925, 1.733], [5.822, 8.249, 0.516], [5.668, 8.861, 2.893], [8.65, 5.347, 10.59], [5.291, 1.009, 3.953], [4.978, 7.333, 7.272], [7.749, 0.798, 5.368], [10.51, 2.532, 0.165], [1.647, 3.139, 1.967], [2.809, 3.335, 9.824], [2.874, 4.427, 5.757], [6.881, 10.716, 0.117], [9.553, 1.667, 3.089], [7.998, 1.886, 1.023], [6.889, 3.115, 3.451], [9.265, 6.798, 5.371], [7.471, 0.108, 8.472], [3.193, 7.744, 0.667], [8.181, 8.607, 6.971], [3.035, 5.141, 0.6], [2.448, 1.289, 3.502], [2.427, 8.99, 5.178], [3.918, 9.909, 1.592], [3.34, 2.404, 7.445], [0.83, 2.884, 8.148], [5.645, 2.646, 10.402], [3.219, 1.299, 1.0], [0.479, 7.014, 0.505], [1.446, 9.355, 9.583], [7.76, 5.925, 2.922], [1.078, 10.25, 0.822], [9.405, 10.809, 1.277], [5.843, 10.088, 5.177], [1.069, 10.268, 7.127], [1.196, 5.782, 8.877]], "Si": [[9.88, 8.098, 4.426], [9.414, 5.18, 5.52], [8.695, 7.221, 2.561], [5.381, 2.641, 3.962], [2.281, 2.278, 8.699], [2.965, 6.393, 1.644], [8.882, 5.263, 8.965], [8.578, 0.788, 2.115], [4.585, 8.338, 1.613], [6.231, 4.528, 5.921], [1.038, 8.925, 6.108], [2.982, 2.295, 2.308], [0.232, 6.293, 7.66], [5.64, 6.079, 8.138], [8.355, 7.619, 8.244], [6.655, 0.092, 4.412], [0.89, 10.696, 8.729], [4.025, 3.597, 6.595], [10.588, 3.406, 7.458], [0.307, 6.443, 2.011]], "Zr": [[6.977, 6.683, 10.787], [2.844, 10.555, 10.873], [4.644, 4.351, 10.62], [8.64, 2.677, 4.877], [5.706, 5.249, 2.742], [6.382, 9.936, 9.506], [7.292, 9.367, 1.706]]}}, "structure_relaxed_by_dft": {"cubic_cell_side_angstrom": 11.135, "positions_angstrom": {"La": [[8.833, 1.518, 9.854], [0.98, 4.017, 4.021], [0.375, 1.028, 1.546], [8.73, 4.038, 1.591], [3.517, 10.495, 3.87], [9.346, 10.714, 6.883], [3.289, 6.644, 5.141], [6.675, 7.901, 5.196], [0.788, 4.375, 10.726], [5.631, 1.257, 0.981], [10.42, 8.886, 10.921], [3.096, 7.63, 9.105]], "N": [[5.623, 5.745, 4.844], [1.255, 7.405, 6.832], [4.359, 3.27, 2.676], [8.43, 7.703, 1.009], [9.84, 6.709, 8.403], [7.265, 0.016, 2.832], [7.913, 4.373, 5.95], [9.824, 4.167, 4.187], [2.003, 0.715, 9.344], [4.332, 6.808, 2.556], [5.214, 4.59, 7.365], [6.226, 5.015, 0.782], [10.357, 7.208, 3.049], [10.375, 10.876, 9.074], [5.291, 3.057, 5.513], [8.365, 8.566, 3.644], [10.835, 4.907, 6.568], [1.79, 6.187, 2.889], [7.391, 6.107, 8.329], [5.027, 6.126, 9.698], [7.802, 8.411, 9.601], [4.31, 9.71, 9.693], [10.719, 9.219, 5.284], [9.492, 3.724, 8.685]], "O": [[9.999, 2.211, 6.426], [10.84, 4.916, 1.755], [5.825, 8.217, 0.517], [5.699, 8.816, 2.899], [8.671, 5.346, 10.573], [5.265, 1.029, 3.867], [4.976, 7.305, 7.27], [7.704, 0.794, 5.339], [10.474, 2.526, 0.174], [1.639, 3.171, 1.862], [2.819, 3.324, 9.821], [2.858, 4.387, 5.73], [6.891, 10.673, 0.066], [9.532, 1.662, 3.08], [7.962, 1.861, 1.014], [6.889, 3.128, 3.429], [9.256, 6.795, 5.39], [7.482, 0.133, 8.424], [3.178, 7.803, 0.675], [8.128, 8.614, 6.956], [3.018, 5.19, 0.565], [2.385, 1.447, 3.544], [2.412, 9.006, 5.153], [3.981, 9.926, 1.61], [3.339, 2.369, 7.428], [0.842, 2.854, 8.141], [5.64, 2.622, 10.417], [3.194, 1.249, 1.051], [0.521, 6.98, 0.546], [1.45, 9.325, 9.588], [7.754, 5.921, 2.954], [1.074, 10.191, 0.881], [9.384, 10.774, 1.266], [5.748, 10.1, 5.149], [1.075, 10.257, 7.137], [1.21, 5.78, 8.865]], "Si": [[9.848, 8.098, 4.442], [9.408, 5.174, 5.513], [8.695, 7.212, 2.576], [5.367, 2.662, 3.905], [2.294, 2.252, 8.703], [2.934, 6.424, 1.63], [8.884, 5.263, 8.942], [8.554, 0.776, 2.109], [4.599, 8.328, 1.63], [6.211, 4.526, 5.89], [1.034, 8.926, 6.106], [2.97, 2.348, 2.27], [0.252, 6.28, 7.636], [5.631, 6.041, 8.13], [8.35, 7.616, 8.222], [6.602, 0.093, 4.38], [0.895, 10.68, 8.743], [4.025, 3.569, 6.576], [10.594, 3.396, 7.444], [0.31, 6.415, 2.06]], "Zr": [[6.974, 6.668, 10.761], [2.84, 10.462, 10.887], [4.639, 4.327, 10.641], [8.597, 2.671, 4.876], [5.714, 5.272, 2.735], [6.392, 9.914, 9.422], [7.29, 9.337, 1.683]]}}, "run_times": ["melt and quench on the learned potential PET-MAD-S 1.6 (with VASP's single points, to correct its pressure), 6 runs (99 to 102 atoms): 6,802 to 8,093 s each on 4 vCPUs (AMD EPYC).", "r²SCAN+rVV10 relaxation in VASP, 6 runs (99 to 102 atoms): 536 to 2,430 s each on 16 vCPUs (AMD EPYC, Intel Xeon).", "r²SCAN response to a field in VASP, 4 runs (99 to 102 atoms): 3,069 to 4,189 s each on 16 vCPUs (AMD EPYC).", "r²SCAN+rVV10 force constants in VASP, 4 runs (99 to 102 atoms): 685 to 1,166 s each on 16 vCPUs (AMD EPYC).", "r²SCAN+rVV10 elastic constants in VASP, 6 runs (99 to 102 atoms): 1,191 to 1,604 s each on 16 vCPUs (AMD EPYC).", "HSE06 levels in VASP, 4 runs (99 to 102 atoms): 311 to 809 s each on 16 vCPUs (AMD EPYC).", "r²SCAN optical spectrum in VASP, 4 runs (99 to 102 atoms): 1,059 to 1,163 s each on 16 vCPUs (AMD EPYC)."]}